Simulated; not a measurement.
{"title": "First ligand exchange, on β-Si₃N₄(0001) with 6.0 NH₂ and 6.0 NH per nm²: SiH₂I₂ binds at N–H and loses H as H₂", "sort": "first ligand exchange", "process": "Steps of this sort occur in a precursor's half-cycle of atomic layer deposition. These molecules and this surface are one of many combinations that were calculated for comparison, and need not be a working process.", "equation": "N–H* + SiH₂I₂ → N–SiHI₂* + H₂", "notation": "A star marks what is bound to the surface.", "surface": "β-Si₃N₄(0001) with 6.0 NH₂ and 6.0 NH per nm²", "molecules": ["SiH₂I₂, diiodosilane", "H₂, hydrogen"], "series": [{"series": "on several surfaces: SiH₂I₂ binds at X–H and loses H as H₂", "what_changes": "the surface", "here": "β-Si₃N₄(0001) with 6.0 NH₂ and 6.0 NH per nm²"}, {"series": "on β-Si₃N₄(0001) with 6.0 NH₂ and 6.0 NH per nm²: a precursor of Si binds at N–H and loses H as H₂", "what_changes": "the rest of the precursor", "here": "SiH₂I₂"}, {"series": "on β-Si₃N₄(0001) with 6.0 NH₂ and 6.0 NH per nm²: SiH₂I₂ binds at N–H and loses L as HL", "what_changes": "which ligand L reacts", "here": "H"}], "method": {"slab": "The slab was cut from the bulk crystal, with five atomic planes. Its lowest layers are held at the bulk's places, and their cut bonds are capped with H. Its top was annealed with the learned potential PET-MAD-S 1.6, and r²SCAN+rVV10 then chose among several forms. The cell has r²SCAN+rVV10's own lattice constants. The crystal's own narrow channels run straight through the slab, to its held back. For this record DFT relaxed all but the 60 held atoms of the slab's 159 (Si₄₅N₆₉H₄₅), in a periodic cell of 13.16 by 13.16 Å at 120° (1.50 nm²) that is 27.5 Å high. Any DFT that went into making the slab beforehand, as for its lattice constants, was done in our DFT code, another plane-wave PAW code.", "dft": "Plane-wave PAW DFT in VASP 6.6.1, with a cutoff of 500 eV, the Γ point alone, Gaussian smearing of 0.01 eV and a dipole correction. Each gas is one molecule in a box, at the same cutoff. The PAW datasets are VASP's H_GW, I, N_GW_new and Si, whose projectors are applied in real space on slabs. Structures were converged on r²SCAN+rVV10's own forces, to 0.03 eV/Å unless a doubt says otherwise, by our optimiser, in which a learned potential only chooses the next point. Each energy is then a single point from a fresh start, with its total moment held at a whole number. Where a closed shell on a slab had orbitals that polarise easily, or a narrow gap, a start with opposed moments was tried too, and a triplet if that won, if the gap was narrow or, in r²SCAN+rVV10, if one atom had filled and empty levels close together. A molecule with a small gap was tried at other total moments. Other methods began from r²SCAN+rVV10's moments, and on a slab kept an open shell's total. The lowest state is given, and that search can miss a lower one. The values in HSE06-D3(BJ), rev-vdW-DF2 and RPBE are such single points on r²SCAN+rVV10's structures, and not those methods' own minima or saddles. RPBE has no dispersion term, so can put a state that dispersion binds, as it does a large adsorbed molecule, far too high. Short launches in RPBE start each run, seed its spins, and print the charges of r²SCAN+rVV10's orbitals, which they then hold still. Their energies and forces, of which VASP can warn, aren't used.", "search": "Paths were searched with the potential PET-MAD (PET-MAD-S 1.6, learned from r²SCAN without spin), with D3(BJ) added. From 8 choices of reacting atoms it relaxed 214 poses with the bonds half made, tried to climb from 33 of them to saddles, and drove the bonds from 20 other starts, and found 24 paths, repeats included. The choices were of these sorts: at an NH₂ bonded to one Si, with that group's own hydrogen; at an NH bonded to two Si, with that group's own hydrogen; at an NH₂ bonded to one Si, whose proton is passed on by an NH bonded to two Si; at an NH bonded to two Si, whose proton is passed on by an NH₂ bonded to one Si. A second learned potential made 148 further searches for saddles and relaxed 200 poses of the adsorbed gas. The path that is given began as the second potential's proposal. 6 of the lowest paths were then tried in DFT. The record gives one that runs downhill from the gas if there is one, and otherwise the lowest, preferring those without side reactions. Each saddle has a negative curvature in DFT, and was followed down on both sides. A lower path, or another reaction altogether, may exist. Any barrier between the gas and the path's start wasn't searched for in DFT.", "clusters": "A value “on a cluster” is the slab's in HSE06-D3(BJ), plus the named method's less HSE06-D3(BJ)'s on H7I2NSi2, which is cut from each structure around the reacting atoms, with H on its 3 cut bonds. A gas is its own cluster. Those runs are PySCF's, all-electron and scalar-relativistic (X2C), with density fitting and no counterpoise correction. The functionals are in x2c-TZVPPall with added diffuse functions, and the VV10 and rVV10 terms are evaluated on densities that were converged without them. CCSD(T) is on restricted Hartree–Fock orbitals in x2c-TZVPPall, with a frozen core, and without the empty natural orbitals that MP2 and HSE06 hardly fill. MP2 adds those orbitals and the step to x2c-QZVPPall with diffuse functions, without extrapolating. Whatever the cluster leaves out, such as most of a molecule's binding by dispersion, stays the hybrid's. As a test of the cut, the change from r²SCAN+rVV10 to HSE06-D3(BJ) in the barrier differs by 0.04 eV between cluster and slab, or 3% of that value. In six other cases, ωB97M-V's values on a cluster lay a mean 0.07 eV (6%) from its values on the whole slab in our DFT code, mostly binding more, and 0.19 eV (25%) for one adsorption.", "zero_point_terms": "They are harmonic, from the vibrations of 9 atoms at and around the reacting bonds, with all the others held. Each is for r²SCAN+rVV10's own states, and needn't suit a method whose value is between others. DFT's are from central differences of 0.03 Å, which soften the turning of an X–H, so that a free H₂'s or HF's reads up to about 200i cm⁻¹. "}, "known_errors": ["This sort of step missed our check against measurements. Against 4 measured apparent activation energies, of silanes with silica's OH and of water with Al–CH₃, with zero-point terms added, r²SCAN+rVV10 was off by 0.27 eV on average (31% of their mean size), and too low in 2. On the same structures the error was 0.26 eV (30%) in HSE06-D3(BJ), 0.28 eV (33%) in rev-vdW-DF2, 0.48 eV (56%) in RPBE. Of 5 differences over 0.3 eV between those cases, r²SCAN+rVV10 had the right sign in 3, and was off by 0.45 eV (55%) on average. One reference was measured in supercritical CO₂, and one is our slope through two measured rates. No barrier of a metal precursor, or on a nitride, was checked. As a rough test of energies, one molecule's ligand exchanges in r²SCAN+rVV10 released this share of a whole cycle's measured heat, which includes the film's condensation: 72% for Al₂O₃. These checks, and any counts of repeated searches, are from calculations in our DFT code, another code. On our DFT code's structures for 81 cases, VASP's barriers and energies differed from that code's by a mean 0.016 eV in r²SCAN+rVV10 (1.4% of their mean size), by 0.009 eV or less in HSE06-D3(BJ) and RPBE (under 1%), and by 0.031 eV in rev-vdW-DF2 (3%). In the 38 quickest of 64 cases that were repeated whole, r²SCAN+rVV10's values differed by a median 0.013 eV (1%). But three of those searches ended with another path or site, and had values up to fourfold, or 1.5 eV, apart.", "In 97 random steps of this kind, searched with one potential, a second search with twice the tries found a path more than 0.1 eV lower, or one with no barrier, in 16, where barriers averaged 0.9 eV. Three slower ones hadn't ended, and neither search can find a mechanism that wasn't among its routes.", "In our DFT code, a finer k-mesh moved barriers and reaction energies by under 0.01 eV on average (under 1%), and by 0.17 eV at most.", "Energies are electronic ones, extrapolated to no smearing, with no zero-point, thermal or entropy terms and no spin–orbit coupling. They hold for this slab and coverage, and the slab's size wasn't varied for this case."], "reacting_bonds": {"site_and_mechanism": "at an NH₂ bonded to one Si, with that group's own hydrogen", "bonds_to_form": ["H137–H162", "Si160–N134"], "bonds_to_break": ["N134–H137", "Si160–H162"]}, "outcome": "One saddle was found on the path.", "values": [{"quantity": "barrier", "definition": "The energy of the saddle less that of the path's start.", "eV": {"r²SCAN+rVV10": 1.49, "CCSD(T) on a cluster": 1.63, "HSE06-D3(BJ)": 1.5, "rev-vdW-DF2": 1.4, "RPBE": 1.43, "ωB97M-V on a cluster": 1.65}, "agreement": "The slab's 3 methods with dispersion span 0.10 eV, or 7% of r²SCAN+rVV10's value.", "zero_point_term_to_add_eV": {"r²SCAN+rVV10": -0.19}}, {"quantity": "saddle's energy from the gas", "definition": "The energy of the saddle less that of the reactants apart. It's negative where the saddle lies below the gas's level.", "eV": {"r²SCAN+rVV10": 0.8, "CCSD(T) on a cluster": 0.87, "HSE06-D3(BJ)": 0.62, "rev-vdW-DF2": 0.79, "RPBE": 1.71, "ωB97M-V on a cluster": 0.84}, "agreement": "The slab's 3 methods with dispersion agree on the sign, and span 0.18 eV, or 23% of r²SCAN+rVV10's value. RPBE, without dispersion, has the same sign as r²SCAN+rVV10.", "zero_point_term_to_add_eV": {"r²SCAN+rVV10": -0.1}}, {"quantity": "reverse barrier", "definition": "The energy of the saddle less that of the path's end.", "eV": {"r²SCAN+rVV10": 1.91, "CCSD(T) on a cluster": 2.18, "HSE06-D3(BJ)": 1.89, "rev-vdW-DF2": 1.88, "RPBE": 1.93, "ωB97M-V on a cluster": 2.13}, "agreement": "The slab's 3 methods with dispersion span 0.03 eV, or 2% of r²SCAN+rVV10's value.", "zero_point_term_to_add_eV": {"r²SCAN+rVV10": 0.07}}, {"quantity": "largest rise", "definition": "Each method's own largest rise from one state to a later one, between the reactants and the products, among the states that it calculated. In r²SCAN+rVV10 it's from the path's start to the saddle.", "eV": {"r²SCAN+rVV10": 1.49, "CCSD(T) on a cluster": 1.63, "HSE06-D3(BJ)": 1.5, "rev-vdW-DF2": 1.4, "RPBE": 1.71, "ωB97M-V on a cluster": 1.65}, "agreement": "The slab's 3 methods with dispersion span 0.10 eV, or 7% of r²SCAN+rVV10's value.", "zero_point_term_to_add_eV": {"r²SCAN+rVV10": -0.19}}, {"quantity": "adsorption energy", "definition": "The energy of the path's start less that of the reactants apart. It's negative where the gas binds. In that state N134–Si160 formed already, though none of the step's bonds has parted. Only places near the reacting sites were searched.", "eV": {"r²SCAN+rVV10": -0.68, "CCSD(T) on a cluster": -0.76, "HSE06-D3(BJ)": -0.88, "rev-vdW-DF2": -0.61, "RPBE": 0.28, "ωB97M-V on a cluster": -0.81}, "agreement": "The slab's 3 methods with dispersion agree on the sign, and span 0.27 eV, or 40% of r²SCAN+rVV10's value. RPBE, without dispersion, has the opposite sign to r²SCAN+rVV10.", "zero_point_term_to_add_eV": {"r²SCAN+rVV10": 0.09}}, {"quantity": "reaction energy", "definition": "The energy of the products apart less that of the reactants apart. It's negative where the step releases energy. The surface after was relaxed from this path's end, and may not be in its lowest form.", "eV": {"r²SCAN+rVV10": -1.05, "CCSD(T) on a cluster": -1.25, "HSE06-D3(BJ)": -1.2, "rev-vdW-DF2": -1.02, "RPBE": -0.26, "ωB97M-V on a cluster": -1.22}, "agreement": "The slab's 3 methods with dispersion agree on the sign, and span 0.18 eV, or 17% of r²SCAN+rVV10's value. RPBE, without dispersion, has the same sign as r²SCAN+rVV10.", "zero_point_term_to_add_eV": {"r²SCAN+rVV10": -0.21}}, {"quantity": "reaction energy before anything leaves", "definition": "The energy of the path's end less that of the reactants apart.", "eV": {"r²SCAN+rVV10": -1.11, "CCSD(T) on a cluster": -1.31, "HSE06-D3(BJ)": -1.28, "rev-vdW-DF2": -1.09, "RPBE": -0.23, "ωB97M-V on a cluster": -1.29}, "agreement": "The slab's 3 methods with dispersion agree on the sign, and span 0.19 eV, or 17% of r²SCAN+rVV10's value. RPBE, without dispersion, has the same sign as r²SCAN+rVV10.", "zero_point_term_to_add_eV": {"r²SCAN+rVV10": -0.17}}, {"quantity": "desorption energy of what leaves", "definition": "The energy of the products apart less that of the path's end. It includes the surface's relaxation afterwards, and no barrier to it was searched for.", "eV": {"r²SCAN+rVV10": 0.06, "CCSD(T) on a cluster": 0.06, "HSE06-D3(BJ)": 0.08, "rev-vdW-DF2": 0.06, "RPBE": -0.03, "ωB97M-V on a cluster": 0.07}, "agreement": "The slab's 3 methods with dispersion agree on the sign, and span 0.02 eV.", "zero_point_term_to_add_eV": {"r²SCAN+rVV10": -0.04}}], "rate_constants": {"about": "log₁₀ of rates in s⁻¹ over one saddle at one site, by harmonic transition-state theory. Each takes its method's energies, and r²SCAN+rVV10's quantum vibrations of the atoms that the zero-point terms cover, with those under 50 cm⁻¹ raised to that. The spread is that of the methods with dispersion. It isn't the whole error, since tunnelling, other paths, anharmonic motion and the other atoms' entropy are left out. None is given where a barrier is too low for the theory, or from a molecule that the method binds by under 3kT. They haven't been checked against measurements, and aren't rates of growth or etching.", "tables": [{"of": "From the gas over the saddle. It's for a free site and an ideal gas at 1 Torr, and holds while adsorbed molecules mostly desorb again. None is given where they would mostly fill the site.", "rates": [{"celsius": 100, "log10_per_second": {"r²SCAN+rVV10": -10.1, "CCSD(T) on a cluster": -11.0, "HSE06-D3(BJ)": -7.6, "rev-vdW-DF2": -10.0, "RPBE": -22.3, "ωB97M-V on a cluster": -10.7}, "spread_in_decades": 3.4}, {"celsius": 200, "log10_per_second": {"r²SCAN+rVV10": -8.0, "CCSD(T) on a cluster": -8.7, "HSE06-D3(BJ)": -6.0, "rev-vdW-DF2": -7.9, "RPBE": -17.7, "ωB97M-V on a cluster": -8.5}, "spread_in_decades": 2.7}, {"celsius": 300, "log10_per_second": {"r²SCAN+rVV10": -6.6, "CCSD(T) on a cluster": -7.2, "HSE06-D3(BJ)": -5.0, "rev-vdW-DF2": -6.5, "RPBE": -14.6, "ωB97M-V on a cluster": -7.0}, "spread_in_decades": 2.2}, {"celsius": 400, "log10_per_second": {"r²SCAN+rVV10": -5.6, "CCSD(T) on a cluster": -6.1, "HSE06-D3(BJ)": -4.2, "rev-vdW-DF2": -5.6, "RPBE": -12.4, "ωB97M-V on a cluster": -5.9}, "spread_in_decades": 1.9}]}, {"of": "From the path's start over the saddle. The molecule can desorb instead, so this doesn't rank gases by how readily they react.", "rates": [{"celsius": 100, "log10_per_second": {"r²SCAN+rVV10": -4.9, "CCSD(T) on a cluster": -6.8, "HSE06-D3(BJ)": -5.0, "rev-vdW-DF2": -3.7, "RPBE": null, "ωB97M-V on a cluster": -7.1}, "spread_in_decades": 3.4}, {"celsius": 200, "log10_per_second": {"r²SCAN+rVV10": -1.1, "CCSD(T) on a cluster": -2.6, "HSE06-D3(BJ)": -1.2, "rev-vdW-DF2": -0.2, "RPBE": null, "ωB97M-V on a cluster": -2.9}, "spread_in_decades": 2.7}, {"celsius": 300, "log10_per_second": {"r²SCAN+rVV10": 1.3, "CCSD(T) on a cluster": 0.1, "HSE06-D3(BJ)": 1.2, "rev-vdW-DF2": 2.1, "RPBE": null, "ωB97M-V on a cluster": -0.1}, "spread_in_decades": 2.2}, {"celsius": 400, "log10_per_second": {"r²SCAN+rVV10": 3.0, "CCSD(T) on a cluster": 2.0, "HSE06-D3(BJ)": 3.0, "rev-vdW-DF2": 3.7, "RPBE": null, "ωB97M-V on a cluster": 1.8}, "spread_in_decades": 1.9}]}]}, "notes": ["A separate search over sites and conformers found no product of this equation alone that lies more than 0.05 eV below this path's.", "HSE06-D3(BJ)'s exact exchange is on VASP's coarser grid (PRECFOCK = Fast). "], "states": {"about": "All of these are r²SCAN+rVV10's, unless a key names another method. An atom's number is its place in the cell, and a bonded neighbour is any atom within about 1.3 times the sum of the covalent radii, which at a saddle can be a mere contact. Energies count from the surface before the step, with any arriving gas far away. An imaginary wavenumber is from DFT's curvature along a direction that the optimiser's model gave, so its size is roughly a lower limit. Stiff vibrations are the harmonic ones above 1300 cm⁻¹, of the atoms around the reacting bonds alone. A slab's gap and edges are those of the whole thin slab at its k-points, surface states and underside included, so they aren't the material's own. Where a molecule has no bound empty level, its LUMO is a state of its box. The dipole is the whole cell's, and is positive where its positive end is on top. Bader's charges are from VASP's smooth valence density, in basins that critic2 found, and in tests lay up to 0.23 e from those of our DFT code (about 6% of Si's, and 10% of H's). ", "in_order": [{"state": "the surface before the step", "is": "a minimum", "lengths_Å": {"N134–H137": 1.01}, "stiff_vibrations_per_cm": [1526, 3502, 3602], "bonded_neighbours_Å": {"N134": "H140 1.01, H137 1.01, Si86 1.73", "H137": "N134 1.01"}, "bader_charges_e": {"N134": -1.65, "H137": 0.41}, "gap_eV": {"r²SCAN+rVV10": 3.7, "HSE06-D3(BJ)": 4.14}, "band_edges_from_the_vacuum_eV": {"r²SCAN+rVV10": {"highest_filled": -4.24, "lowest_empty": -0.54}, "HSE06-D3(BJ)": {"highest_filled": -4.87, "lowest_empty": -0.73}}, "dipole_e_Å": 0.75}, {"state": "the arriving gas", "is": "a molecule of SiH₂I₂", "lengths_Å": {"Si160–H162": 1.48}, "stiff_vibrations_per_cm": [2241, 2260], "bonded_neighbours_Å": {"Si160": "H161 1.48, H162 1.48, I164 2.43, I163 2.43", "H162": "Si160 1.48"}, "bader_charges_e": {"Si160": 2.34, "H162": -0.61}, "homo_lumo_gap_eV": {"r²SCAN+rVV10": 4.9, "HSE06-D3(BJ)": 5.48}}, {"state": "the path's start", "is": "a minimum", "energy_eV": -0.68, "lengths_Å": {"H137–H162": 2.34, "Si160–N134": 1.97, "N134–H137": 1.02, "Si160–H162": 1.48}, "stiff_vibrations_per_cm": [1553, 2179, 2247, 3394, 3466], "bonded_neighbours_Å": {"N134": "H137 1.02, H140 1.02, Si86 1.81, Si160 1.97", "H137": "N134 1.02", "Si160": "H161 1.48, H162 1.48, N134 1.97, I163 2.48, I164 2.70", "H162": "Si160 1.48"}, "bader_charges_e": {"N134": -1.74, "H137": 0.46, "Si160": 2.43, "H162": -0.63, "sum over the atoms from the gas": -0.04}, "gap_eV": {"r²SCAN+rVV10": 3.98, "HSE06-D3(BJ)": 4.78}, "dipole_e_Å": -0.59}, {"state": "the saddle", "is": "a saddle", "energy_eV": 0.8, "lengths_Å": {"H137–H162": 1.02, "Si160–N134": 1.79, "N134–H137": 1.34, "Si160–H162": 1.78}, "angles_deg": {"N134–H137–H162": 140, "Si160–H162–H137": 74, "H137–N134–Si160": 69, "H162–Si160–N134": 77}, "imaginary_wavenumber_per_cm": 1403, "stiff_vibrations_per_cm": [1395, 1751, 1842, 2150, 2899], "bonded_neighbours_Å": {"N134": "H140 1.05, H137 1.34, Si86 1.77, Si160 1.79", "H137": "N134 1.34, Si160 1.80", "Si160": "H161 1.49, H162 1.78, H137 1.80, N134 1.79, I163 2.49, I164 2.51", "H162": "Si160 1.78"}, "bader_charges_e": {"N134": -1.92, "H137": 0.31, "Si160": 2.48, "H162": -0.47}, "gap_eV": {"r²SCAN+rVV10": 2.85, "HSE06-D3(BJ)": 3.69}, "dipole_e_Å": -0.06}, {"state": "the path's end", "is": "a minimum", "energy_eV": -1.11, "lengths_Å": {"H137–H162": 0.75, "Si160–N134": 1.68, "N134–H137": 5.17, "Si160–H162": 5.6}, "stiff_vibrations_per_cm": [2264, 3211, 4339], "bonded_neighbours_Å": {"N134": "H140 1.03, Si160 1.68, Si86 1.74", "H137": "H162 0.75", "Si160": "H161 1.47, N134 1.68, I163 2.46, I164 2.47", "H162": "H137 0.75"}, "bader_charges_e": {"N134": -2.05, "H137": 0.03, "Si160": 2.5, "H162": -0.03}, "gap_eV": {"r²SCAN+rVV10": 3.06, "HSE06-D3(BJ)": 3.85}, "dipole_e_Å": 0.21}, {"state": "the surface after the step", "is": "a minimum", "lengths_Å": {"Si160–N134": 1.68}, "stiff_vibrations_per_cm": [2259, 3197], "bonded_neighbours_Å": {"N134": "H140 1.03, Si160 1.68, Si86 1.74", "Si160": "H161 1.47, N134 1.68, I163 2.46, I164 2.47"}, "bader_charges_e": {"N134": -2.05, "Si160": 2.5}, "gap_eV": {"r²SCAN+rVV10": 3.07, "HSE06-D3(BJ)": 3.86}, "band_edges_from_the_vacuum_eV": {"r²SCAN+rVV10": {"highest_filled": -4.9, "lowest_empty": -1.84}, "HSE06-D3(BJ)": {"highest_filled": -5.53, "lowest_empty": -1.67}}, "dipole_e_Å": 0.21}, {"state": "the leaving gas", "is": "a molecule of H₂", "lengths_Å": {"H137–H162": 0.74}, "stiff_vibrations_per_cm": [4376], "bonded_neighbours_Å": {"H137": "H162 0.74", "H162": "H137 0.74"}, "bader_charges_e": {"H137": 0.03, "H162": -0.03}, "homo_lumo_gap_eV": {"r²SCAN+rVV10": 10.86, "HSE06-D3(BJ)": 11.46}}]}, "structures": {"about": "Positions in Å of the reacting groups and the atoms that hold them, with the vacuum along +z. The slab is periodic in its plane, so two bonded atoms may be printed a cell apart. The minima and saddles are r²SCAN+rVV10's.", "the path's start": "Si86 1.55 9.84 12.95; N134 1.99 8.87 14.41; H137 2.93 8.48 14.30; H140 1.38 8.05 14.45; Si160 2.01 9.94 16.06; H161 0.63 10.37 15.75; H162 3.42 10.25 15.75; I163 1.92 8.01 17.61; I164 2.13 12.07 17.72", "the saddle": "Si86 1.53 9.83 12.99; N134 1.97 8.86 14.39; H137 3.13 8.93 15.06; H140 1.84 7.86 14.08; Si160 1.70 9.03 16.15; H161 0.21 9.09 16.26; H162 3.47 9.03 16.02; I163 2.01 6.90 17.41; I164 2.09 11.19 17.37", "the path's end": "Si86 1.52 9.82 13.01; N134 1.96 8.90 14.42; H137 6.19 6.63 16.33; H140 1.91 7.90 14.21; Si160 1.89 9.38 16.03; H161 1.35 10.74 16.21; H162 6.44 6.23 16.91; I163 0.48 7.85 17.35; I164 4.10 9.45 17.14"}, "run_times": ["search for the step's paths with the learned potential PET-MAD and D3(BJ) (164 atoms): 14,051 s on 16 vCPUs (AMD EPYC).", "first guesses at the step's saddles with the learned potential PET-MAD and D3(BJ) (164 atoms): 777 s on 16 vCPUs (AMD EPYC).", "searches for saddles and their ends with a learned potential, and not DFT, 3 runs (164 atoms): 39 to 478 s each on one shared H100.", "relaxations with a learned potential, and not DFT, 2 runs (162 to 164 atoms): 41 to 49 s each on one shared H100.", "checks of the proposed structures with the learned potential PET-MAD and D3(BJ), 2 runs (164 atoms): 52 to 679 s each on 8 vCPUs (AMD EPYC).", "search for the lowest product with the learned potential PET-MAD and D3(BJ) (164 atoms): 691 s on 16 vCPUs (AMD EPYC).", "single points of a molecule or a capped cluster in HSE06-D3(BJ), ωB97M-V, r²SCAN+rVV10, in a triple-zeta basis, in PySCF, 7 runs (2 to 12 atoms): 6 to 122 s each on 8 vCPUs (AMD EPYC).", "CCSD(T) of a molecule or a capped cluster in a triple-zeta basis, with MP2 in a quadruple-zeta one, in PySCF, 3 runs (2 to 7 atoms): 6 to 156 s each on 8 vCPUs (AMD EPYC).", "CCSD(T) of a molecule or a capped cluster in a triple-zeta basis, with MP2 in a quadruple-zeta one, in PySCF, 4 runs (10 to 12 atoms): 211 to 420 s each on 16 vCPUs (AMD EPYC)."]}